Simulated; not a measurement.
{"formula": "Li2CePaTe4", "space_group": "P2/m", "property": "band gap", "method": {"name": "HSE06, without phonons or spin–orbit coupling", "program": "dft", "known_error": "In our tests HSE06 gave no result for about one crystal in 500."}, "notes": ["The remaining notes are on the crystal's structure and ground state.", "Few compounds of Pa have been made, so a missing competing phase is likelier than usual.", "r²SCAN leaves the 4f electron of trivalent Ce at the Fermi level, which can make an insulator a metal. A partly filled 4f shell has several states in r²SCAN, and a calculation can end in one that is up to 0.1 eV per atom above the lowest.", "A partly filled 5f shell has several states in r²SCAN, and a calculation can end in one that is up to 0.1 eV per atom above the lowest, with another gap and another ranking of the magnetic orders. In our tests, r²SCAN's volumes for metals with moments on uranium, plutonium or americium ran from 6% too small to 15% too large.", "The ground state's moments on protactinium are the spins alone, without the orbital moments that spin–orbit coupling brings. The real moments on protactinium, and their order, may be quite different, and in many such metals they vanish.", "r²SCAN+rVV10 can give a metal moments that are too large, or that the real one lacks, and can choose the wrong order."], "caution": "The crystal's structure or ground state is in some doubt; see the notes after the results.", "values": {"band_gap_eV": null}, "structure": {"cell": {"a": 7.715, "b": 4.367, "c": 7.524, "beta": 109.44}, "sites": [["Li", "1a", 0, 0, 0], ["Li", "1e", 0.5, 0.5, 0], ["Ce", "1f", 0, 0.5, 0.5], ["Pa", "1g", 0.5, 0, 0.5], ["Te", "2m", 0.2611, 0, 0.7641], ["Te", "2n", 0.2481, 0.5, 0.2365]], "relaxed_in": "r²SCAN+rVV10", "starting_structure": "a calculated one from the Alexandria database"}, "ground_state": {"method": "r²SCAN+rVV10", "program": "dft", "energy_above_hull_meV_per_atom": 44, "band_gap_eV": 0.0, "magnetic_order": "ferrimagnetic", "kind_of_order_is_decided_in_this_method": false}, "notes_on_the_results": {"notes": ["HSE06 gave no result. The electrons did not reach self-consistency.", "The remaining notes are on the crystal's structure and ground state.", "The magnetic order is undecided, since the lowest states are too close to rank with confidence. Its opposed Ce and Pa moments are equal, as in an antiferromagnet, and it counts as ferrimagnetic only because the cell that was calculated lacks the symmetry that relates their sites in the structure that is given.", "In its magnetic order, a distortion shifts atoms by up to 0.02 Å, which is averaged out in the structure that is given.", "Spin–orbit coupling, which is left out, splits the 5f bands of protactinium, and DFT can miss strong correlation in them, so the real states at the Fermi level may be quite different.", "A further run with spin–orbit coupling ended with markedly other moments than the ground state's, which may or may not be the coupling's doing."]}, "run_times": {"this_property": ["HSE06 single point with band energies, with its SCF unconverged, 4 runs (16 atoms, 30 k-points, bands at 8 k-points, spin-polarised): 88 s to 8.9 min each on 32 vCPUs (Intel Xeon), summing to 17 min.", "PBEsol+U single point, with its SCF unconverged (16 atoms, 6 k-points, spin-polarised): 69 s on 4 vCPUs (AMD EPYC).", "PBEsol+U single point, 3 runs (16 atoms, 6 k-points, spin-polarised): 20 s to 1.8 min each on 4 vCPUs (AMD EPYC), summing to 3.4 min.", "PBEsol+U search for the lowest filling of the orbitals (16 atoms, 6 k-points, spin-polarised, light settings): 7.1 min on 4 vCPUs (AMD EPYC).", "Together these used 9.9 vCPU-hours."]}}